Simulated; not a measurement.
{"formula": "Ca4CuIn12", "space_group": "Im-3m", "property": "optical response and colour of a metal", "method": {"name": "r²SCAN", "program": "dft", "known_error": "In our tests on 21 metals, its reflectance near 633 nm missed the measured one by 4 percentage points in the median, but by 19 to 28 in copper, TiN and AuAl₂, and in an earlier test by 38 in VN."}, "notes": ["The spectrum is that of independent particles, without local fields or spin–orbit coupling. The free electrons' damping isn't calculated, but taken as 0.1 eV. The transitions between bands are smeared by 0.1 eV, and their lifetimes, which would smooth peaks and dips, are left out.", "A reflectance is a flat surface's at normal incidence, and the colour is that of its mirror reflection in daylight. They and ε are means over polarisations. The film is free-standing and has that mean ε, and the sunlight is AM1.5G. The sphere is far smaller than the wavelength, and a value for a range is a mean over photon energy.", "The lowest plasmon is taken as the first energy at which ε₁ rises through zero with an ε₂ under 2, or under 5 if that zero is sharp. The strongest peak of energy loss can lie far higher. Over 8 eV ε₁ often grazes zero, so the plasmon can be many eV wide, and another zero could have counted. Its energy hasn't been tested against measurement."], "structure": {"cell": {"a": 9.473}, "sites": [["Ca", "8c", 0.25, 0.25, 0.25], ["Cu", "2a", 0, 0, 0], ["In", "12d", 0.25, 0, 0.5], ["In", "12e", 0.2796, 0, 0]], "relaxed_in": "r²SCAN", "starting_structure": "a calculated one from the Alexandria database"}, "values": {"unscreened_plasma_energy_of_free_electrons_eV": 5.28, "lowest_plasmon_eV": 11.52, "interband_onset_eV": null, "reflectance_percent": {"450 nm": 75, "550 nm": 80, "633 nm": 80, "650 nm": 80}, "permittivity_at_633_nm": {"ε1": -24, "ε2": 18}, "interband_ε2": {"0.5 eV": 103, "0.75 eV": 70, "1 eV": 76, "1.25 eV": 54, "1.5 eV": 32, "2 eV": 17, "3 eV": 6.6, "5 eV": 4.9}, "plasmonic_quality_−ε1/ε2_at_633_nm": 1.4, "colour_CIELAB": {"L*": 92, "a*": -1, "b*": 4, "C*": 4}, "sunlight_absorbed_by_an_opaque_piece_percent": 20, "daylight_through_a_10_nm_film_percent": 23, "absorption_of_a_small_sphere_in_water_um2_per_um3": {"400 to 700 nm": 13, "700 to 1350 nm": 2.0}, "mean_interband_ε2_from_800_to_2500_nm": 64}, "ground_state": {"method": "r²SCAN", "program": "dft", "energy_above_hull_meV_per_atom": 54, "magnetic_order": "none"}, "notes_on_the_results": {"notes": ["With the transitions between bands, the lowest plasmon lies at 11.52 eV, where the mean ε₁ rises through zero and ε₂, with the free electrons' part, is 0.18.", "The mean ε₂ of the transitions between bands is already over 1 at 0.3 eV, the lowest energy that is looked at, so no onset is given. A clear window, in which it stays under 1 just above the plasmon, is looked for only where the plasmon lies under 5 eV.", "The absorption of a small sphere of it in water has no strong, clear peak between 0.5 and 5 eV, but rises to 104 μm² per μm³ by 5 eV. The sphere's plasmon needs ε₁ near −3.5 and a small ε₂."]}, "run_times": {"this_property": ["r²SCAN single point with independent-particle optics (17 atoms, 6×6×6 k-mesh, 248 bands, k·p interpolation between the k-points): 2.2 min on 4 vCPUs (AMD EPYC)."]}}